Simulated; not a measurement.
{"formula": "SrAcAgS3", "space_group": "Cmcm", "property": "effective masses", "method": {"name": "r²SCAN+rVV10 without spin–orbit coupling or phonons, as the bare bands' conductivity masses, averaged over each edge's carriers at 300 K", "program": "The DFT code and BoltzTraP2 26.3.1", "known_error": "In our tests against HSE06 with spin–orbit coupling, r²SCAN's mean masses were 8% off for the electrons of 12 semiconductors and 13% off for the holes of nine, which were mostly too light."}, "notes": ["A carrier's mass is the harmonic mean over directions.", "The distance to the next band is the least at one k-point, among the states within 0.1 eV of the edge.", "Coordinates of k are in the reciprocal axes of the conventional cell.", "The remaining notes are on the crystal's structure and ground state.", "r²SCAN+rVV10 puts Cu's and Ag's filled d levels too high, so such a compound's gap is typically 0.6 to 1.1 eV too narrow, and can close."], "values": {"electron_mass_mₑ": 0.82, "electron_masses_by_direction_mₑ": {"along a": 0.49, "along b": 1.3, "along c": 1.3}, "electron_density_of_states_mass_mₑ": 0.94, "effective_density_of_conduction_states_at_300_K_per_cm3": 2.3e+19, "conduction_bottom_at": "zone-boundary point k = (0, 1, 0)", "distance_to_the_next_conduction_band_eV": 0.23, "hole_mass_mₑ": 1.8, "hole_masses_by_direction_mₑ": {"along a": 1.4, "along b": 1.8, "along c": 2.4}, "hole_density_of_states_mass_mₑ": 2.4, "effective_density_of_valence_states_at_300_K_per_cm3": 9.3e+19, "valence_top_at": "Γ", "distance_to_the_next_valence_band_eV": 0.0}, "structure": {"cell": {"a": 4.202, "b": 13.273, "c": 11.127}, "sites": [["Ag", "4c", 0, 0.4768, 0.25], ["Sr", "4c", 0, 0.7528, 0.25], ["Ac", "4a", 0, 0, 0], ["S", "4c", 0, 0.0906, 0.25], ["S", "8f", 0, 0.354, 0.0763]], "relaxed_in": "r²SCAN+rVV10", "starting_structure": "a calculated one from the Alexandria database"}, "ground_state": {"method": "r²SCAN+rVV10", "program": "dft", "energy_above_hull_meV_per_atom": 77, "magnetic_order": "none"}, "run_times": {"this_property": ["r²SCAN+rVV10 single point with band energies, 6 runs (12 atoms, 40 k-points): from 16 s (bands at 42 k-points) to 50 s (bands at 248 k-points) on 16 vCPUs (Intel Xeon), summing to 3.3 min.", "BoltzTraP2, band interpolation and Boltzmann transport (12 atoms, 6 bands, 589 irreducible k-points): 15 s on 4 vCPUs (AMD EPYC).", "Together these used 54 vCPU-minutes."]}}